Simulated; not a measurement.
{"formula": "NaLiY2F8", "space_group": "Cmcm", "property": "relaxed structure and formation energy", "method": {"name": "r²SCAN", "program": "dft", "known_error": "On oxides and halides in our tests, it missed measured formation enthalpies by 0.07 eV per atom and volumes by 1% on average. Its competing phases and elements may have used any of our builds. Put on one zero, their energies agreed within 0.13 meV per atom in nine of ten, but about one magnetic run in fifty ended in another state."}, "notes": ["A learned potential took the relaxation's first steps, and DFT finished it. No distortion of lower symmetry was looked for, except any that an order of spins or orbitals brings, so the crystal may be unstable against one.", "The hull is built from a list of measured and predicted phases of these elements, in the same method. Most of those were relaxed by a learned potential and then loosely by DFT, which in a few left the potential's cell as it was.", "In our tests the cohesive energies of 22 transition metals missed by 0.4 eV per atom on average, and a compound carries its elements' errors in proportion.", "A label such as F1 counts that element's sites, in the structure's order.", "The formation energy is relative to bcc Na, bcc Li, hcp Y (ferromagnetic in r²SCAN, unlike the real metal; the moments lower that metal by about 40 meV per Y atom) and F₂ molecules.", "Our list of phases has no other structure of this formula, so none was compared.", "The gap of a halide in r²SCAN is typically 25 to 35% too narrow, by our tests."], "values": {"formation_energy_eV_per_atom": -4.019, "energy_above_hull_meV_per_atom": 15, "cohesive_energy_eV_per_atom": 5.51, "band_gap_eV": 8.23, "gap_is_direct": true, "least_direct_gap_eV": 8.23, "density_g_per_cm3": 3.94, "volume_Å3_per_atom": 12.64, "magnetic_order": "none", "dimensions_of_bonding": 3, "is_polar": false, "nearest_neighbours_Å": {"Li–F": 1.9, "Y–F": 2.19, "Na–F": 2.22}, "neighbours": {"Na": "7 F (1 at 2.22, 4 at 2.31 and 2 at 2.52 Å)", "Li": "6 F (2 at 1.90 and 4 at 2.22 Å, the nearest two 180° apart) [LiF₆ octahedron, uneven bonds, angles 81 to 99°]", "Y": "8 F at 2.19 to 2.44 Å", "F1": "1 Na at 2.22 Å and 2 Y at 2.22 Å", "F2": "2 Li at 1.90 Å (135° apart) and 2 Y at 2.44 Å", "F3": "2 Y at 2.19 and 2.21 Å (161° apart) and 1 Na at 2.52 Å", "F4": "1 Li at 2.22 Å, 2 Y at 2.24 and 2.33 Å and 1 Na at 2.31 Å"}, "shortest_distances_of_other_pairs_Å": {"Na–Li": 3.31, "Na–Y": 3.38, "Li–Y": 3.41, "Li–Li": 3.51, "Y–Y": 3.76}, "lowest_mixture_of_other_formulas": [{"formula": "LiYF4", "space_group": "I4_1/a", "share_of_atoms": 0.5, "formation_energy_eV_per_atom": -4.058, "structure_is_from": "the Materials Project"}, {"formula": "NaYF4", "space_group": "P3", "share_of_atoms": 0.5, "formation_energy_eV_per_atom": -4.011, "structure_is_from": "the Materials Project"}], "energy_above_that_mixture_meV_per_atom": 15}, "measured": ["Measured at 293 K: a = 10.383 Å, b = 8.238 Å and c = 6.995 Å (Revue de Chimie Minerale 21, 771, 1984; COD 1518068). The relaxed volume is 1.4% larger. In the measured cell, the relaxed fractional coordinates put every atom within 0.06 Å of its measured place.", "Measured: volume 12.46 Å³/atom (293 K, diffraction)."], "structure": {"cell": {"a": 10.447, "b": 8.275, "c": 7.017}, "sites": [["Na", "4c", 0, 0.3388, 0.25], ["Li", "4a", 0, 0, 0], ["Y", "8g", 0.1864, 0.7358, 0.25], ["F", "4c", 0, 0.6067, 0.25], ["F", "4c", 0, 0.913, 0.25], ["F", "8g", 0.2175, 0.4712, 0.25], ["F", "16h", 0.1371, 0.1996, 0.0514]], "relaxed_in": "r²SCAN", "before_relaxation": {"source": "a measured one from the Crystallography Open Database", "space_group": "Cmcm", "cell": {"a": 10.383, "b": 8.238, "c": 6.995}, "sites": [["Na", "4c", 0, 0.3451, 0.25], ["Li", "4a", 0, 0, 0], ["Y", "8g", 0.1866, 0.736, 0.25], ["F", "4c", 0, 0.6088, 0.25], ["F", "4c", 0, 0.9111, 0.25], ["F", "8g", 0.2184, 0.473, 0.25], ["F", "16h", 0.1384, 0.2019, 0.0517]]}}, "notes_on_the_results": {"notes": ["Through its 7 F, Na shares faces with 2 Y, edges with 2 Li and 2 Y, and corners with 4 Y. Through its 6 F, Li shares edges with 2 Na and 4 Y, and corners with 2 Li (Li–F–Li 135°) and 4 Y. Through its 8 F, Y shares a face with 1 Na, edges with 1 Na, 2 Li and 3 Y, and corners with 2 Na, 2 Li and 2 Y.", "The relaxed crystal is itself among the listed phases, one from the Materials Project, and the Materials Project or the COD lists a sample in its space group.", "No moments survive from a start with parallel spins.", "The band gap is direct, at Γ."]}, "run_times": {"relaxation_and_ground_state": ["The learned potential PET-MAD, first guess at the structure, which DFT may not use (24 atoms): 12 s on 4 vCPUs (AMD EPYC).", "r²SCAN single point (24 atoms, 36 k-points, spin-polarised): 25 s on 4 vCPUs (Intel Xeon).", "r²SCAN single point (24 atoms, 144 k-points): 9 s on 16 vCPUs (Intel Xeon).", "r²SCAN relaxation (24 atoms, 36 k-points, 4 steps): 11 s on 16 vCPUs (Intel Xeon).", "r²SCAN single point with band energies (24 atoms, 36 k-points, bands at 53 k-points): 11 s on 16 vCPUs (Intel Xeon).", "r²SCAN single point with band energies (24 atoms, 36 k-points, bands at 4 k-points): 11 s on 4 vCPUs (Intel Xeon).", "Together these used 11 vCPU-minutes."]}}